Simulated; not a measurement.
{"formula": "Mg5MnSb4", "space_group": "P3m1", "property": "electric field gradients and quadrupole couplings", "method": {"name": "r²SCAN+rVV10", "program": "dft", "known_error": "In our tests on 74 crystals, none a known magnet or with a U, 83 quadrupole couplings lay typically 10% from the measured ones, but small ones can be far off, and in four salts with nearly degenerate d orbitals Fe's Mössbauer splittings were mostly 1.6 to 3 times too large."}, "notes": ["The gradients are for atoms at rest. Vzz is the tensor's principal value of largest size. A coupling is the size of eQVzz/h, for the isotope's tabulated quadrupole moment Q (Stone, IAEA, INDC(NDS)-0833, 2021). A site's number counts its element's sites in the structure's order.", "Spin–orbit coupling is left out, which can move the gradients at and beside Sb. In our tests it moved some heavy elements' by next to nothing, and Bi's in Bi₂Se₃ by over half.", "The gradients are those of the magnetic state, whose order, uneven filling of the orbitals or slight distortion can give a site a gradient or an asymmetry that the structure's symmetry forbids. Where it makes a site's atoms differ, the largest is given. An NQR line leaves out the hyperfine field of that order, which would split it.", "The remaining notes are on the crystal's structure and ground state.", "A non-collinear magnetic order, of which none was calculated, may be lower.", "Without a U, the gap in r²SCAN+rVV10 of a compound with moments on an open d shell can be several times too narrow.", "With spin–orbit coupling a gap in r²SCAN+rVV10 is usually too narrow, so it needn't be nearer the real one than the gap without.", "r²SCAN+rVV10 can choose the wrong magnetic order, or give one to a crystal that really has none."], "caution": "Some of these results are doubtful; see the notes after them.", "values": {"sites": {"Mg1": {"Vzz_1e21_V_per_m2": 0.145, "asymmetry": 0.17, "isotope": "25Mg", "quadrupole_coupling_size_MHz": 0.7, "highest_NQR_line_MHz": 0.209}, "Mg2": {"Vzz_1e21_V_per_m2": -0.042, "asymmetry": 0.64, "isotope": "25Mg", "quadrupole_coupling_size_MHz": 0.201, "highest_NQR_line_MHz": 0.056}, "Mg3": {"Vzz_1e21_V_per_m2": 0.118, "asymmetry": 0.39, "isotope": "25Mg", "quadrupole_coupling_size_MHz": 0.568, "highest_NQR_line_MHz": 0.166}, "Mg4": {"Vzz_1e21_V_per_m2": 0.097, "asymmetry": 0.24, "isotope": "25Mg", "quadrupole_coupling_size_MHz": 0.469, "highest_NQR_line_MHz": 0.139}, "Mg5": {"Vzz_1e21_V_per_m2": 0.144, "asymmetry": 0.09, "isotope": "25Mg", "quadrupole_coupling_size_MHz": 0.695, "highest_NQR_line_MHz": 0.208}, "Mn": {"Vzz_1e21_V_per_m2": -0.46, "asymmetry": 0.86, "isotope": "55Mn", "quadrupole_coupling_size_MHz": 3.71, "highest_NQR_line_MHz": 1.0}, "Sb1": {"Vzz_1e21_V_per_m2": 1.08, "asymmetry": 0.01, "Vzz_axis": "at 69° to its shortest bond (to Mn)", "isotope": "121Sb", "quadrupole_coupling_size_MHz": 14.2, "highest_NQR_line_MHz": 4.26}, "Sb2": {"Vzz_1e21_V_per_m2": 4.79, "asymmetry": 0.05, "Vzz_axis": "along c (towards a neighbouring Mg)", "isotope": "121Sb", "quadrupole_coupling_size_MHz": 62.9, "highest_NQR_line_MHz": 18.9}, "Sb3": {"Vzz_1e21_V_per_m2": 4.6, "asymmetry": 0.0, "Vzz_axis": "along c (towards a neighbouring Mg)", "isotope": "121Sb", "quadrupole_coupling_size_MHz": 60.4, "highest_NQR_line_MHz": 18.1}, "Sb4": {"Vzz_1e21_V_per_m2": 3.63, "asymmetry": 0.04, "Vzz_axis": "along c (towards a neighbouring Mn)", "isotope": "121Sb", "quadrupole_coupling_size_MHz": 47.7, "highest_NQR_line_MHz": 14.3}}}, "structure": {"cell": {"a": 4.518, "c": 14.376}, "sites": [["Mg", "1a", 0, 0, 0], ["Mg", "1a", 0, 0, 0.4973], ["Mg", "1b", "1/3", "2/3", 0.1856], ["Mg", "1b", "1/3", "2/3", 0.6814], ["Mg", "1c", "2/3", "1/3", 0.8667], ["Mn", "1c", "2/3", "1/3", 0.3681], ["Sb", "1a", 0, 0, 0.2998], ["Sb", "1a", 0, 0, 0.796], ["Sb", "1c", "2/3", "1/3", 0.0708], ["Sb", "1c", "2/3", "1/3", 0.5664]], "relaxed_in": "r²SCAN+rVV10", "starting_structure": "a calculated one from the Alexandria database"}, "ground_state": {"method": "r²SCAN+rVV10", "program": "dft", "energy_above_hull_meV_per_atom": 27, "magnetic_order": "antiferromagnetic"}, "notes_on_the_results": {"notes": ["By Löwdin's projections, Sb2's p orbital along the axis of Vzz holds 1.62 electrons, and the two across it 1.67 each on average; Sb3's p orbital along the axis of Vzz holds 1.61 electrons, and the two across it 1.67 each on average; Sb4's p orbital along the axis of Vzz holds 1.58 electrons, and the two across it 1.65 each on average. These counts move charge from anions to cations, so they compare only between sites with like neighbours, and to about 0.03 electron. In our tests an imbalance of under 0.2 electron followed the gradient poorly.", "Where the asymmetry is near 1, Vzz's sign and axis say little.", "The remaining notes are on the crystal's structure and ground state.", "In its magnetic order, a distortion shifts atoms by up to 0.02 Å, which is averaged out in the structure that is given."]}, "run_times": {"this_property": ["r²SCAN+rVV10 single point with electric field gradients (20 atoms, 80 k-points, spin-polarised): 53 s on 16 vCPUs (AMD EPYC).", "r²SCAN+rVV10 single point (20 atoms, 80 k-points, spin-polarised): 70 s on 16 vCPUs (AMD EPYC).", "Together these used 33 vCPU-minutes."]}}